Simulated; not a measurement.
{"series": "Wet etching by H₂O₂, as an oxidant, with 3 further water molecules: A bond across the dimer of a nine-atom cage cut from Si(100) and capped with H", "what_changes": "the centre's groups", "about": "These values are gathered from the members' own records, and the series may have further members that aren't given here. A pair of members is compared in the methods that have both. The methods disagree on it if two put it in opposite orders, each by more than any stated margin, and it's otherwise too close to tell if one is within that margin. Signs are counted likewise. A percentage is null where the mean size is within the margin. Agreement between methods doesn't show that they're right.", "quantities": [{"quantity": "the free-energy barrier at 25 °C, in kJ/mol, as the largest rise from the separate reactants, their complex or an intermediate", "methods_and_checks": ["Each cluster is a free molecule, whose name gives the bond that breaks after a dash, or as atoms 1 and 2 of its SMILES, and one step's rate isn't a film's etch rate. The functionals' values are def2-TZVPD single points by PySCF 2.15.1, in SMD water unless another continuum is named, on B3LYP-D4's structures, which a learned potential proposed, and with B3LYP-D4's vibrations. Any CCSD(T) is Psi4 1.11's DLPNO, with MP2's correction to the basis limit and ωB97M-V's solvation. The separate reactants are the cluster alone, and the etchant with its waters, each at 1 mol/L but for water, which is pure. Every method's barrier is along the path whose top is the lowest found by ωB97M-V, though it may start from a minimum beside that path, and every method's highest free energy is on that same path, which needn't be the lowest by the other methods. These calculations missed their check against measurements. ωB97M-V's barriers are 13 kJ/mol (17%) off on average for molecules in water, and order 49 of 53 clearly different pairs rightly, but its differences are about as far off as the measured ones are large. Against films' etch rates it's 27 kJ/mol (30%) off for Si, Ge and their compounds, and 44 (54%) too low for metals' oxides. It orders only 24 of 35 clear pairs of films rightly, and wrongly makes nitride faster than silica in dilute HF, and Ge slower than Si in H₂O₂.", "In our oxidations by peroxides, ωB97M-V is on average 14 kJ/mol (about 12% of the barrier) above CCSD(T) at 100 highest saddles whose O–O is over 1.7 Å, by up to 49, but on average level with it at 292 shorter ones. So a barrier with a long O–O is probably too high, and its choice between two mechanisms with unlike O–O lengths is unreliable.", "The products' complex is the lowest oxidised form that was found, which may lie further steps beyond the last saddle."], "members": [{"member": "SiH–Si across the dimer of a nine-atom cage cut from Si(100) and capped with H", "note": "Oxidation in several steps.", "ωB97M-V": 120.2, "PBE0-D3(BJ)": 113.5, "r²SCAN-D4": 93.2, "LC-ωPBE-D3(BJ)": 138.6, "ωB97M-V in C-PCM": 127.4}, {"member": "Si(OH)–Si across the dimer of a nine-atom cage cut from Si(100) and capped with H", "note": "Oxidation in several steps.", "ωB97M-V": 92.3, "PBE0-D3(BJ)": 78.4, "r²SCAN-D4": 60.7, "LC-ωPBE-D3(BJ)": 109.7, "ωB97M-V in C-PCM": 96.3}, {"member": "SiF–Si across the dimer of a nine-atom cage cut from Si(100) and capped with H", "note": "Oxidation in several steps.", "ωB97M-V": 85.9, "PBE0-D3(BJ)": 71.6, "r²SCAN-D4": 49.9, "LC-ωPBE-D3(BJ)": 105.5, "ωB97M-V in C-PCM": 96.9}], "agreement": {"margin": 4.0, "all methods": {"on_each_member's_sign": {"agree": 3, "disagree": 0}, "on_each_pair's_order": {"agree": 2, "disagree": 0, "too_close_to_tell": 1}}, "PBE0-D3(BJ) against ωB97M-V": {"on_each_member's_sign": {"agree": 3, "disagree": 0}, "on_each_pair's_order": {"agree": 3, "disagree": 0}, "mean_difference": -11.6, "mean_absolute_difference_as_percent_of_the_mean_size": 11.7, "mean_absolute_difference_in_changes_between_members_as_percent_of_their_mean_size": 22.2}, "r²SCAN-D4 against ωB97M-V": {"on_each_member's_sign": {"agree": 3, "disagree": 0}, "on_each_pair's_order": {"agree": 3, "disagree": 0}, "mean_difference": -31.5, "mean_absolute_difference_as_percent_of_the_mean_size": 31.7, "mean_absolute_difference_in_changes_between_members_as_percent_of_their_mean_size": 26.2}, "LC-ωPBE-D3(BJ) against ωB97M-V": {"on_each_member's_sign": {"agree": 3, "disagree": 0}, "on_each_pair's_order": {"agree": 3, "disagree": 0}, "mean_difference": 18.5, "mean_absolute_difference_as_percent_of_the_mean_size": 18.6, "mean_absolute_difference_in_changes_between_members_as_percent_of_their_mean_size": 6.4}, "ωB97M-V in C-PCM against ωB97M-V": {"on_each_member's_sign": {"agree": 3, "disagree": 0}, "on_each_pair's_order": {"agree": 2, "disagree": 0, "too_close_to_tell": 1}, "mean_difference": 7.4, "mean_absolute_difference_as_percent_of_the_mean_size": 7.4, "mean_absolute_difference_in_changes_between_members_as_percent_of_their_mean_size": 20.4}}}, {"quantity": "the path's highest free energy above the separate reactants at 25 °C, in kJ/mol", "methods_and_checks": ["Each cluster is a free molecule, whose name gives the bond that breaks after a dash, or as atoms 1 and 2 of its SMILES, and one step's rate isn't a film's etch rate. The functionals' values are def2-TZVPD single points by PySCF 2.15.1, in SMD water unless another continuum is named, on B3LYP-D4's structures, which a learned potential proposed, and with B3LYP-D4's vibrations. Any CCSD(T) is Psi4 1.11's DLPNO, with MP2's correction to the basis limit and ωB97M-V's solvation. The separate reactants are the cluster alone, and the etchant with its waters, each at 1 mol/L but for water, which is pure. Every method's barrier is along the path whose top is the lowest found by ωB97M-V, though it may start from a minimum beside that path, and every method's highest free energy is on that same path, which needn't be the lowest by the other methods. These calculations missed their check against measurements. ωB97M-V's barriers are 13 kJ/mol (17%) off on average for molecules in water, and order 49 of 53 clearly different pairs rightly, but its differences are about as far off as the measured ones are large. Against films' etch rates it's 27 kJ/mol (30%) off for Si, Ge and their compounds, and 44 (54%) too low for metals' oxides. It orders only 24 of 35 clear pairs of films rightly, and wrongly makes nitride faster than silica in dilute HF, and Ge slower than Si in H₂O₂.", "In our oxidations by peroxides, ωB97M-V is on average 14 kJ/mol (about 12% of the barrier) above CCSD(T) at 100 highest saddles whose O–O is over 1.7 Å, by up to 49, but on average level with it at 292 shorter ones. So a barrier with a long O–O is probably too high, and its choice between two mechanisms with unlike O–O lengths is unreliable.", "The products' complex is the lowest oxidised form that was found, which may lie further steps beyond the last saddle."], "members": [{"member": "SiH–Si across the dimer of a nine-atom cage cut from Si(100) and capped with H", "ωB97M-V": 120.2, "PBE0-D3(BJ)": 113.5, "r²SCAN-D4": 93.2, "LC-ωPBE-D3(BJ)": 138.6, "ωB97M-V in C-PCM": 127.4}, {"member": "Si(OH)–Si across the dimer of a nine-atom cage cut from Si(100) and capped with H", "ωB97M-V": 92.3, "PBE0-D3(BJ)": 78.4, "r²SCAN-D4": 60.7, "LC-ωPBE-D3(BJ)": 109.7, "ωB97M-V in C-PCM": 96.3}, {"member": "SiF–Si across the dimer of a nine-atom cage cut from Si(100) and capped with H", "ωB97M-V": 85.9, "PBE0-D3(BJ)": 71.6, "r²SCAN-D4": 49.9, "LC-ωPBE-D3(BJ)": 105.5, "ωB97M-V in C-PCM": 96.9}], "agreement": {"margin": 4.0, "all methods": {"on_each_member's_sign": {"agree": 3, "disagree": 0}, "on_each_pair's_order": {"agree": 2, "disagree": 0, "too_close_to_tell": 1}}, "PBE0-D3(BJ) against ωB97M-V": {"on_each_member's_sign": {"agree": 3, "disagree": 0}, "on_each_pair's_order": {"agree": 3, "disagree": 0}, "mean_difference": -11.6, "mean_absolute_difference_as_percent_of_the_mean_size": 11.7, "mean_absolute_difference_in_changes_between_members_as_percent_of_their_mean_size": 22.2}, "r²SCAN-D4 against ωB97M-V": {"on_each_member's_sign": {"agree": 3, "disagree": 0}, "on_each_pair's_order": {"agree": 3, "disagree": 0}, "mean_difference": -31.5, "mean_absolute_difference_as_percent_of_the_mean_size": 31.7, "mean_absolute_difference_in_changes_between_members_as_percent_of_their_mean_size": 26.2}, "LC-ωPBE-D3(BJ) against ωB97M-V": {"on_each_member's_sign": {"agree": 3, "disagree": 0}, "on_each_pair's_order": {"agree": 3, "disagree": 0}, "mean_difference": 18.5, "mean_absolute_difference_as_percent_of_the_mean_size": 18.6, "mean_absolute_difference_in_changes_between_members_as_percent_of_their_mean_size": 6.4}, "ωB97M-V in C-PCM against ωB97M-V": {"on_each_member's_sign": {"agree": 3, "disagree": 0}, "on_each_pair's_order": {"agree": 2, "disagree": 0, "too_close_to_tell": 1}, "mean_difference": 7.4, "mean_absolute_difference_as_percent_of_the_mean_size": 7.4, "mean_absolute_difference_in_changes_between_members_as_percent_of_their_mean_size": 20.4}}}, {"quantity": "the free energy of the whole reaction with the neutral reagent, between separate molecules with no explicit water at 25 °C, in kJ/mol", "methods_and_checks": ["Each cluster is a free molecule, whose name gives the bond that breaks after a dash, or as atoms 1 and 2 of its SMILES, and one step's rate isn't a film's etch rate. The functionals' values are def2-TZVPD single points by PySCF 2.15.1, in SMD water unless another continuum is named, on B3LYP-D4's structures, which a learned potential proposed, and with B3LYP-D4's vibrations. Any CCSD(T) is Psi4 1.11's DLPNO, with MP2's correction to the basis limit and ωB97M-V's solvation. The separate reactants are the cluster alone, and the etchant with its waters, each at 1 mol/L but for water, which is pure.", "Against eight measured equilibria, ωB97M-V's net reactions are 28 kJ/mol (109%) too favourable for the four in which HF replaces a borate's OH, and 6 (47%) off on average for the rest."], "members": [{"member": "SiH–Si across the dimer of a nine-atom cage cut from Si(100) and capped with H", "ωB97M-V": -470.1, "PBE0-D3(BJ)": -445.7, "r²SCAN-D4": -460.6, "LC-ωPBE-D3(BJ)": -462.5, "CCSD(T)": -475.1, "ωB97M-V in C-PCM": -471.9}, {"member": "Si(OH)–Si across the dimer of a nine-atom cage cut from Si(100) and capped with H", "ωB97M-V": -506.4, "PBE0-D3(BJ)": -480.5, "r²SCAN-D4": -496.3, "LC-ωPBE-D3(BJ)": -498.4, "CCSD(T)": -511.9, "ωB97M-V in C-PCM": -508.4}, {"member": "SiF–Si across the dimer of a nine-atom cage cut from Si(100) and capped with H", "ωB97M-V": -506.6, "PBE0-D3(BJ)": -481.2, "r²SCAN-D4": -497.1, "LC-ωPBE-D3(BJ)": -498.6, "CCSD(T)": -512.7, "ωB97M-V in C-PCM": -508.6}], "agreement": {"margin": 4.0, "all methods": {"on_each_member's_sign": {"agree": 3, "disagree": 0}, "on_each_pair's_order": {"agree": 2, "disagree": 0, "too_close_to_tell": 1}}, "PBE0-D3(BJ) against ωB97M-V": {"on_each_member's_sign": {"agree": 3, "disagree": 0}, "on_each_pair's_order": {"agree": 2, "disagree": 0, "too_close_to_tell": 1}, "mean_difference": 25.2, "mean_absolute_difference_as_percent_of_the_mean_size": 5.1, "mean_absolute_difference_in_changes_between_members_as_percent_of_their_mean_size": 4.1}, "r²SCAN-D4 against ωB97M-V": {"on_each_member's_sign": {"agree": 3, "disagree": 0}, "on_each_pair's_order": {"agree": 2, "disagree": 0, "too_close_to_tell": 1}, "mean_difference": 9.7, "mean_absolute_difference_as_percent_of_the_mean_size": 2.0, "mean_absolute_difference_in_changes_between_members_as_percent_of_their_mean_size": 1.6}, "LC-ωPBE-D3(BJ) against ωB97M-V": {"on_each_member's_sign": {"agree": 3, "disagree": 0}, "on_each_pair's_order": {"agree": 2, "disagree": 0, "too_close_to_tell": 1}, "mean_difference": 7.87, "mean_absolute_difference_as_percent_of_the_mean_size": 1.6, "mean_absolute_difference_in_changes_between_members_as_percent_of_their_mean_size": 1.1}, "CCSD(T) against ωB97M-V": {"on_each_member's_sign": {"agree": 3, "disagree": 0}, "on_each_pair's_order": {"agree": 2, "disagree": 0, "too_close_to_tell": 1}, "mean_difference": -5.53, "mean_absolute_difference_as_percent_of_the_mean_size": 1.1, "mean_absolute_difference_in_changes_between_members_as_percent_of_their_mean_size": 3.0}, "ωB97M-V in C-PCM against ωB97M-V": {"on_each_member's_sign": {"agree": 3, "disagree": 0}, "on_each_pair's_order": {"agree": 2, "disagree": 0, "too_close_to_tell": 1}, "mean_difference": -1.93, "mean_absolute_difference_as_percent_of_the_mean_size": 0.4, "mean_absolute_difference_in_changes_between_members_as_percent_of_their_mean_size": 0.5}}}]}